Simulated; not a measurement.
{"formula": "Co2Zn2Ga", "space_group": "P4/mbm", "property": "altermagnetism and spin splitting", "method": {"name": "r²SCAN", "program": "dft", "known_error": "Its classing of a given order agreed with a second analysis for all 137 antiferromagnets in our tests, so it is as sure as the calculated order and structure."}, "notes": ["The remaining notes are on the crystal's structure and ground state.", "r²SCAN puts the magnetic metals Cr, Fe and Co too low in energy beside many of their compounds, so one that has been made can seem unstable, most of all where that element is among its competing phases.", "r²SCAN can give a metal moments that are too large, or that the real one lacks, and can choose the wrong order."], "values": {"is_altermagnet": false, "largest_spin_moment_within_a_sphere_μB": 1.35, "best_other_order_less_best_altermagnet_meV_per_magnetic_atom": -102}, "structure": {"cell": {"a": 5.911, "c": 3.795}, "sites": [["Co", "4g", 0.1338, 0.6338, 0], ["Zn", "4h", 0.3376, 0.8376, 0.5], ["Ga", "2a", 0, 0, 0]], "relaxed_in": "r²SCAN", "starting_structure": "a calculated one from the Alexandria database"}, "ground_state": {"method": "r²SCAN", "program": "dft", "energy_above_hull_meV_per_atom": 112, "magnetic_order": "antiferromagnetic"}, "notes_on_the_results": {"notes": ["In the calculated order, spins are parallel out to 2.24 Å, and opposed in all of the Co–Co pairs at 3.26 Å and in all at 3.79 Å. The real crystal's pattern can be another.", "It isn't an altermagnet, since a translation takes one spin's atoms to the other's, which makes the two spins' bands the same at every k-point. Of the orders that were searched, the best altermagnet lies 102 meV per Co higher. That compares the best order of each sort on the structure and k-points of the search's rougher runs, and so leaves out what each gains by relaxing."]}}